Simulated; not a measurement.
{"material": "amorphous Si₆₅B₃₅ oxynitride with 21% N", "nominal_atomic_percent": {"B": 13.2, "N": 13.08, "O": 49.21, "Si": 24.51}, "how_its_cells_were_made": "The learned potential PET-MAD-S 1.6 cooled 6 melts of about 99 atoms (starting temperature 3800 to 4400 K) at 100 to 120 K/ps, with its pressure corrected to DFT's, to 45% of their starting temperature, and then to 300 K in a few ps. VASP, in r²SCAN+rVV10 without spin, then relaxed each glass's atoms and volume at 0 K. Springs kept the hot anions from pairing. So fast a quench leaves more disorder than a real glass has, and the composition may really crystallise or unmix.", "caution": "Some of these results are doubtful; see the notes after them.", "cell": "Number 2 of 6. One cell's values scatter about the glass's.", "atoms_in_the_cell": {"B": 13, "N": 13, "O": 50, "Si": 25}, "structure": {"method": "A learned potential's quench, last relaxed in r²SCAN+rVV10 by our DFT code.", "cubic_cell_side_angstrom": 11.105, "positions_angstrom": {"B": [[0.6, 10.2, 7.91], [0.68, 2.81, 2.84], [1.3, 6.21, 0.22], [1.96, 0.26, 6.16], [8.1, 1.58, 7.98], [1.85, 4.47, 1.61], [9.55, 9.79, 8.79], [6.21, 1.18, 6.35], [8.31, 1.25, 10.37], [5.75, 10.51, 10.03], [7.02, 8.93, 8.52], [9.56, 6.47, 2.03], [10.76, 0.24, 10.19]], "N": [[5.37, 2.64, 0.87], [10.78, 10.46, 9.0], [7.03, 5.99, 9.91], [2.72, 1.5, 5.92], [1.49, 10.53, 2.27], [4.11, 7.23, 9.84], [10.82, 6.97, 5.82], [6.07, 9.84, 9.0], [10.92, 6.28, 8.2], [8.43, 9.21, 8.6], [0.6, 0.3, 0.16], [9.07, 6.28, 0.86], [0.39, 3.6, 8.55]], "O": [[9.31, 4.69, 9.74], [0.54, 5.29, 10.7], [9.83, 10.57, 2.16], [1.48, 10.66, 5.09], [11.04, 1.7, 2.63], [1.41, 3.03, 3.97], [5.58, 8.84, 2.8], [8.06, 8.75, 2.09], [1.86, 5.83, 1.4], [9.43, 8.99, 4.31], [3.28, 9.24, 3.82], [9.62, 0.93, 10.42], [5.13, 4.42, 2.84], [5.86, 5.46, 5.13], [0.83, 8.45, 3.86], [7.68, 10.89, 3.64], [0.7, 3.81, 1.92], [6.51, 7.73, 8.01], [0.14, 2.18, 6.14], [5.32, 0.56, 2.55], [6.13, 7.71, 0.55], [1.59, 7.43, 10.77], [3.0, 3.76, 1.45], [3.11, 2.64, 8.33], [2.77, 9.72, 10.75], [9.33, 2.13, 7.91], [3.51, 8.05, 1.4], [5.15, 1.18, 7.23], [5.98, 1.21, 5.0], [7.74, 1.42, 0.48], [2.61, 5.15, 8.85], [4.58, 3.52, 6.33], [1.57, 11.06, 7.46], [4.19, 6.76, 3.56], [7.25, 2.3, 2.83], [8.45, 6.39, 7.24], [5.43, 11.1, 0.02], [6.74, 6.52, 2.87], [4.93, 5.32, 0.39], [6.43, 4.93, 7.61], [2.21, 7.49, 7.71], [4.26, 6.11, 7.13], [10.08, 6.69, 3.21], [9.85, 4.34, 6.49], [7.57, 1.4, 9.23], [7.49, 1.24, 6.81], [1.94, 4.02, 6.43], [7.69, 4.04, 0.71], [3.22, 0.91, 0.87], [0.33, 9.06, 7.22]], "Si": [[1.56, 2.7, 5.53], [8.28, 5.27, 10.89], [10.46, 3.04, 7.27], [2.03, 3.84, 8.08], [2.14, 10.82, 0.66], [6.58, 0.97, 3.52], [7.17, 6.26, 8.21], [6.69, 7.93, 2.04], [5.56, 6.56, 10.65], [7.07, 2.67, 1.24], [0.06, 0.29, 1.83], [3.91, 2.17, 6.96], [3.06, 8.12, 10.95], [9.91, 5.92, 6.84], [4.09, 8.23, 2.89], [1.76, 9.77, 3.76], [10.86, 5.02, 9.34], [4.8, 1.05, 1.09], [8.74, 9.83, 3.09], [10.56, 7.8, 4.35], [4.58, 4.07, 1.35], [3.34, 6.54, 8.4], [5.49, 5.78, 3.61], [0.64, 7.48, 7.28], [5.24, 4.98, 6.53]]}}, "density": {"method": "The volume that VASP's r²SCAN+rVV10 gave after the learned potential's quench.", "known_error": "It was 4% from the measured density (root mean square) in 45 oxide glasses and dense films.", "g_per_cm3": 2.21}, "thermal_conductivity": {"method": "Calculated by the harmonic theory of Allen and Feldman, in r²SCAN+rVV10 without spin, by our plane-wave PAW DFT code. That relaxed the cell's atoms again at its volume, to 0.003 eV/Å, and found its force constants by perturbation theory, at 500 eV and Γ. They were interpolated to 4×4×4 wavevectors, with the long-ranged forces of the Born charges. A mode's diffusivity sums its couplings to the others by the heat flux, and we gave that sum's delta function a Gaussian's standard deviation of 1.7 meV, which is four spacings of the lower half of the modes. The modes have Bose–Einstein statistics, and the structure is frozen at every temperature. Anharmonicity, the long free paths of sound waves, any electrons' heat and a film's interfaces are left out.", "known_error": "It usually reads low, and it failed its check on films. For about 55 bulk oxide glasses at room temperature, it gave a median 0.8 of the measured value, and 0.65 to 1.1 for eight in ten. About a quarter of those were measured as diffusivities, which we multiplied by our own heat capacities. For 19 oxide and nitride films the median was 0.8 too, but that range was 0.5 to 1.6, and it predicted the changes between one laboratory's films no better than assuming none. In–Zn and In–Ga–Zn oxides read 0.45 to 0.75, and no oxide of Hf or Zr could be checked. Other temperatures are nearly unchecked, and the cold values can be much lower still, as Si₃N₄'s was at 100 K.", "at_300_k_w_per_m_k": 0.814, "along_x_y_and_z_at_300_k_w_per_m_k": [0.855, 0.745, 0.843], "by_temperature_w_per_m_k": {"100 K": 0.367, "150 K": 0.526, "200 K": 0.647, "250 K": 0.741, "300 K": 0.814, "400 K": 0.92, "500 K": 0.988, "600 K": 1.03}}, "dielectric_response": {"method": "Perturbation theory in r²SCAN+rVV10 by our DFT code, on a shifted 2×2×2 mesh, with the ions' part from the harmonic modes at Γ. One soft mode can dominate that part in a cell.", "known_error": "These weren't themselves checked against measurements. In 356 oxide cells both constants were a median 2% above those of a method in VASP, whose static constant erred by about 25% against measured oxides. That one was 1.6 to 1.8 times too high for five of nine films with much La or Zr, and only 0.4 to 0.6 of the four highest measured constants, those of Nb₂O₅, SrTa₂O₆, LaLuO₃ and a bismuth borate.", "electronic_dielectric_constant": 2.42, "static_dielectric_constant": 4.21, "mean_born_charges_e": {"B": 2.16, "N": -1.92, "O": -1.67, "Si": 3.22}}, "notes_on_the_results": {"caution": ["In this cell, as last relaxed in r²SCAN+rVV10 by our DFT code, boron has only two neighbours within 2 Å at 3 of 13 sites. The learned potential's fast quench often leaves such atoms, which a real glass needn't have. In r²SCAN+rVV10, cells with them typically have a harmonic mode at 1,800 to 2,100 cm⁻¹, which cells without them lack."]}, "run_times": ["r²SCAN+rVV10 relaxation, perturbation theory with a field and Allen–Feldman sums in our DFT code (101 atoms): 418 s on 16 vCPUs (AMD EPYC)."]}